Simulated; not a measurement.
{"material": "amorphous Sc₀.₆Si₀.₄O₁.₇ on GaN", "family": "amorphous insulators on GaN and silicon carbide", "design": {"channel": "GaN", "host": "Sc", "guest": "Si", "share": 0.4, "nitrogen": 0}, "what": "one cell of amorphous Sc₀.₆Si₀.₄O₁.₇", "formula": "Sc24O68Si16", "method": "Quenched from the melt with the learned potential PET-MAD, which also gave the vibrations, and relaxed with its cell in r²SCAN (our DFT code). The gap with vibrations is from one snapshot, so its difference from the gap at rest is noisy. A gap is at Γ. It passes over one filled level for every 20 anions, and up to as many empty ones that are spread over fewer than ten atoms. The optical permittivity is from r²SCAN in VASP.", "check_against_measurements": {"summary": "Barriers for holes were compared with 18 photoemission values from three groups, mostly of simple oxides on GaN. A change of insulator within one group's values was 0.63 eV off, against 1.03 eV for predicting no change, but among the metal oxides alone it was hardly better than predicting no change. Barriers for electrons failed the same check (1.6 eV off, no better than no change), and oxynitrides, the interface's own dipole and the other properties are unchecked.", "properties": {"barrier for holes": {"bar": "missed, with an error in a change of 0.63 eV, where 0.5 was allowed and predicting no change gives 1.03", "least_change_taken_as_resolved": "0.65 eV"}}, "failed": {"barrier for electrons": "an error in a change of 1.63 eV, against a bar of 0.50 and 1.60 for predicting no change"}}, "known_limit": "Against 12 measured cases on GaN and SiC, ten of this method's conduction edges were within about 0.8 eV, as often high as low. MgO's was about 3 eV too low, and that of an oxide of Al and Ti 1.5 eV too high. So a change in the barrier for electrons between insulators was no better than predicting none.", "caveats": ["By our own rule, a cell is partly crystallised if its cations' strongest Bragg peak is over half a perfect crystal's. Glassy ones have 0.15 to 0.4 of it, and some lie between.", "The hybrid's gaps of these glasses can miss those of real films by about 2 eV either way. Silica's is 9.9 eV against a measured 8.9 (Afanas'ev and Stesmans, 2000), and MgO's barriers on GaN are 2.3 eV for holes and 0.1 for electrons, against a measured 1.2 and 2.8 (Supardan and colleagues, 2019)."], "quench_ps": 13.8, "partly_crystallised": false, "density_g_cm3": 2.919, "optical_permittivity_zz": 3.033, "gap_ev": {"r2scan": 4.378, "hse06": 5.607, "dielectric_dependent_pbe0": 7.175, "dielectric_dependent_pbe0_with_vibrations": 7.126}, "cations": {"Sc": {"anions_around": 5.583, "median_bond_angstrom": 2.109}, "Si": {"anions_around": 4.0, "median_bond_angstrom": 1.623}}, "largest_force_left_ev_angstrom": 0.025, "structure_from_learned_potential": {"lattice_angstrom": [[11.434, 0.0, 0.0], [0.0, 11.434, 0.0], [0.0, 0.0, 11.434]], "sites_fractional": [["O", 0.401, 0.5166, 0.5917], ["O", 0.7965, 0.3573, 0.1687], ["O", 0.5917, 0.4764, 0.2234], ["O", 0.405, 0.6281, 0.9401], ["O", 0.5588, 0.2374, 0.2301], ["O", 0.4938, 0.913, 0.8748], ["Si", 0.6621, 0.1657, 0.8765], ["Si", 0.2946, 0.5521, 0.9742], ["Sc", 0.2952, 0.1745, 0.7424], ["O", 0.0228, 0.9828, 0.5253], ["Sc", 0.7571, 0.1915, 0.266], ["O", 0.1689, 0.8274, 0.1889], ["O", 0.8034, 0.7065, 0.7227], ["Si", 0.6549, 0.521, 0.8861], ["Si", 0.29, 0.3126, 0.0926], ["O", 0.7803, 0.5875, 0.1516], ["Sc", 0.7935, 0.8951, 0.7949], ["Si", 0.3152, 0.9023, 0.6123], ["O", 0.7507, 0.0551, 0.8787], ["O", 0.8246, 0.8598, 0.5515], ["Sc", 0.1075, 0.4264, 0.7797], ["Sc", 0.623, 0.9325, 0.2079], ["Sc", 0.7876, 0.7235, 0.0479], ["O", 0.7768, 0.4943, 0.5812], ["O", 0.1324, 0.6271, 0.3847], ["O", 0.3268, 0.4192, 0.0061], ["Sc", 0.8358, 0.3591, 0.6968], ["O", 0.9133, 0.6567, 0.9167], ["O", 0.5652, 0.4833, 0.7895], ["O", 0.3832, 0.2049, 0.065], ["Sc", 0.1176, 0.9183, 0.8439], ["O", 0.9255, 0.2131, 0.0343], ["O", 0.9887, 0.4501, 0.0499], ["O", 0.8986, 0.6165, 0.4262], ["Si", 0.8781, 0.6071, 0.79], ["O", 0.1568, 0.2638, 0.0845], ["Sc", 0.5141, 0.7571, 0.9743], ["O", 0.259, 0.9742, 0.5008], ["O", 0.1483, 0.79, 0.9625], ["Sc", 0.9628, 0.0408, 0.3404], ["O", 0.9318, 0.1908, 0.2659], ["O", 0.3861, 0.5574, 0.3475], ["O", 0.1829, 0.4168, 0.6244], ["Si", 0.7075, 0.4696, 0.1479], ["Sc", 0.8772, 0.4303, 0.4392], ["Sc", 0.2257, 0.4934, 0.3289], ["Sc", 0.0452, 0.608, 0.0147], ["O", 0.7498, 0.3059, 0.4074], ["O", 0.7887, 0.4962, 0.8276], ["O", 0.9683, 0.3219, 0.8287], ["Si", 0.9606, 0.8716, 0.5931], ["O", 0.5404, 0.3624, 0.4682], ["Sc", 0.7692, 0.6705, 0.549], ["Si", 0.3201, 0.3999, 0.5834], ["O", 0.4954, 0.0327, 0.1255], ["O", 0.3831, 0.792, 0.5651], ["O", 0.8293, 0.8701, 0.9597], ["O", 0.1654, 0.1532, 0.6201], ["O", 0.7408, 0.2765, 0.8424], ["O", 0.3812, 0.2957, 0.6549], ["O", 0.9778, 0.5377, 0.7231], ["O", 0.2346, 0.627, 0.0916], ["Sc", 0.8504, 0.3536, 0.9679], ["Sc", 0.0736, 0.1985, 0.9294], ["O", 0.4074, 0.9999, 0.675], ["O", 0.6049, 0.1982, 0.0035], ["O", 0.611, 0.884, 0.3698], ["O", 0.5452, 0.1239, 0.7997], ["O", 0.6052, 0.1318, 0.4813], ["Si", 0.6427, 0.2645, 0.4963], ["O", 0.6398, 0.9357, 0.6885], ["Sc", 0.4722, 0.3971, 0.3087], ["Si", 0.5268, 0.988, 0.754], ["O", 0.6021, 0.6312, 0.535], ["O", 0.6793, 0.3006, 0.6286], ["Si", 0.026, 0.8293, 0.202], ["O", 0.8031, 0.0517, 0.3872], ["O", 0.3583, 0.8367, 0.0569], ["O", 0.9627, 0.8977, 0.7325], ["O", 0.656, 0.6581, 0.9236], ["Si", 0.5187, 0.1735, 0.1131], ["O", 0.0511, 0.3937, 0.3422], ["O", 0.0177, 0.0365, 0.9215], ["Sc", 0.4387, 0.654, 0.4848], ["O", 0.968, 0.7253, 0.1284], ["Si", 0.2328, 0.774, 0.0746], ["O", 0.114, 0.1359, 0.4049], ["O", 0.2826, 0.3669, 0.4469], ["O", 0.2108, 0.8846, 0.7034], ["O", 0.6732, 0.4437, 0.0059], ["O", 0.7399, 0.0516, 0.1544], ["Sc", 0.1094, 0.3002, 0.4892], ["Sc", 0.0011, 0.3192, 0.1767], ["Si", 0.0186, 0.6955, 0.4246], ["Sc", 0.5833, 0.4665, 0.6179], ["O", 0.3115, 0.3665, 0.221], ["Sc", 0.684, 0.9751, 0.4897], ["O", 0.9739, 0.9579, 0.1756], ["O", 0.1772, 0.547, 0.8935], ["O", 0.2552, 0.0487, 0.8851], ["O", 0.1984, 0.2802, 0.8337], ["O", 0.9986, 0.8145, 0.3422], ["Si", 0.1475, 0.0573, 0.5178], ["Sc", 0.8709, 0.0306, 0.0297], ["O", 0.0281, 0.7528, 0.5557], ["Sc", 0.3789, 0.0004, 0.9894], ["O", 0.6277, 0.798, 0.1005], ["O", 0.9514, 0.3316, 0.5598]]}, "structure_after_r2scan": {"lattice_angstrom": [[11.213, -0.059, -0.005], [-0.059, 11.454, 0.043], [-0.005, 0.043, 11.59]], "sites_fractional": [["O", 0.4005, 0.5193, 0.5881], ["O", 0.7935, 0.3533, 0.1669], ["O", 0.5889, 0.4727, 0.2224], ["O", 0.4068, 0.6285, 0.9349], ["O", 0.5574, 0.2334, 0.2323], ["O", 0.4967, 0.9104, 0.8707], ["Si", 0.6586, 0.1655, 0.8803], ["Si", 0.2954, 0.5529, 0.9738], ["Sc", 0.3015, 0.1772, 0.7418], ["O", 0.022, 0.9841, 0.5241], ["Sc", 0.7532, 0.1872, 0.2696], ["O", 0.1736, 0.8277, 0.1862], ["O", 0.8038, 0.7072, 0.7243], ["Si", 0.653, 0.5212, 0.8866], ["Si", 0.2888, 0.3151, 0.0947], ["O", 0.7808, 0.5837, 0.1474], ["Sc", 0.7929, 0.8953, 0.7984], ["Si", 0.3149, 0.9014, 0.6119], ["O", 0.7457, 0.054, 0.8832], ["O", 0.8229, 0.857, 0.5468], ["Sc", 0.1102, 0.4272, 0.7777], ["Sc", 0.6165, 0.929, 0.209], ["Sc", 0.7885, 0.7229, 0.0485], ["O", 0.777, 0.4944, 0.5843], ["O", 0.1373, 0.6302, 0.3884], ["O", 0.3285, 0.4217, 0.0096], ["Sc", 0.8366, 0.3605, 0.6996], ["O", 0.9173, 0.6591, 0.9155], ["O", 0.5643, 0.485, 0.7879], ["O", 0.3811, 0.2078, 0.0683], ["Sc", 0.117, 0.9213, 0.8422], ["O", 0.9232, 0.2123, 0.0335], ["O", 0.9864, 0.4493, 0.0514], ["O", 0.8996, 0.6174, 0.4273], ["Si", 0.8796, 0.6085, 0.7918], ["O", 0.1537, 0.2659, 0.083], ["Sc", 0.5164, 0.7577, 0.9718], ["O", 0.2609, 0.9717, 0.4991], ["O", 0.1496, 0.7946, 0.9614], ["Sc", 0.9647, 0.0385, 0.3387], ["O", 0.9313, 0.1862, 0.2625], ["O", 0.3873, 0.556, 0.3489], ["O", 0.1828, 0.4139, 0.622], ["Si", 0.7051, 0.4661, 0.1456], ["Sc", 0.878, 0.4316, 0.4437], ["Sc", 0.2238, 0.4939, 0.3303], ["Sc", 0.0448, 0.6058, 0.0171], ["O", 0.7531, 0.3038, 0.4092], ["O", 0.7896, 0.4967, 0.831], ["O", 0.9692, 0.3243, 0.8313], ["Si", 0.9598, 0.8725, 0.5918], ["O", 0.5421, 0.3626, 0.4687], ["Sc", 0.7716, 0.6704, 0.5517], ["Si", 0.3217, 0.4002, 0.5807], ["O", 0.4911, 0.0319, 0.1249], ["O", 0.3858, 0.7914, 0.5699], ["O", 0.8305, 0.8699, 0.9598], ["O", 0.1707, 0.1517, 0.6181], ["O", 0.7377, 0.2762, 0.8426], ["O", 0.3876, 0.3, 0.6534], ["O", 0.9787, 0.5391, 0.7235], ["O", 0.2361, 0.6291, 0.0883], ["Sc", 0.8476, 0.3528, 0.9683], ["Sc", 0.0735, 0.2002, 0.9283], ["O", 0.408, 0.0004, 0.6731], ["O", 0.6039, 0.1975, 0.0064], ["O", 0.6034, 0.8837, 0.3702], ["O", 0.5377, 0.1234, 0.8054], ["O", 0.6047, 0.1314, 0.4827], ["Si", 0.6437, 0.2638, 0.4982], ["O", 0.6434, 0.9422, 0.6884], ["Sc", 0.4695, 0.3944, 0.3124], ["Si", 0.5272, 0.9889, 0.7534], ["O", 0.6027, 0.6315, 0.5344], ["O", 0.6797, 0.2989, 0.6289], ["Si", 0.0283, 0.8292, 0.2016], ["O", 0.8019, 0.0485, 0.3859], ["O", 0.3636, 0.8375, 0.0534], ["O", 0.9604, 0.9008, 0.7289], ["O", 0.6584, 0.6579, 0.9241], ["Si", 0.5166, 0.1727, 0.1155], ["O", 0.0474, 0.3938, 0.3455], ["O", 0.0152, 0.0385, 0.9186], ["Sc", 0.4391, 0.6572, 0.4822], ["O", 0.9695, 0.7249, 0.1295], ["Si", 0.2348, 0.7759, 0.0714], ["O", 0.1167, 0.1363, 0.4052], ["O", 0.2846, 0.3658, 0.4464], ["O", 0.2081, 0.8853, 0.7014], ["O", 0.6679, 0.4425, 0.0053], ["O", 0.7366, 0.0488, 0.157], ["Sc", 0.1092, 0.2982, 0.4897], ["Sc", 0.997, 0.3188, 0.177], ["Si", 0.0212, 0.6981, 0.4256], ["Sc", 0.5819, 0.4661, 0.6182], ["O", 0.3069, 0.3684, 0.2219], ["Sc", 0.6805, 0.973, 0.4887], ["O", 0.975, 0.9569, 0.1749], ["O", 0.1758, 0.5458, 0.8949], ["O", 0.2571, 0.049, 0.8818], ["O", 0.2018, 0.2806, 0.831], ["O", 0.002, 0.8147, 0.3406], ["Si", 0.1504, 0.0574, 0.5168], ["Sc", 0.8686, 0.0307, 0.0315], ["O", 0.0294, 0.7551, 0.5549], ["Sc", 0.3834, 0.0006, 0.9835], ["O", 0.6283, 0.7979, 0.1001], ["O", 0.9518, 0.3321, 0.5637]]}, "run_times": ["r²SCAN and HSE06 on the channel's crystal in our DFT code (4 atoms): 11 s on 16 vCPUs (Intel Xeon).", "melt, quench and vibrations of the glass with PET-MAD, 6 runs (108 atoms): 976 to 2,361 s each on 4 vCPUs (AMD EPYC, Intel Xeon).", "r²SCAN relaxation of the glass in our DFT code, 6 runs (108 atoms): 105 to 557 s each on 16 vCPUs (AMD EPYC, Intel Xeon).", "levels of the glass in our DFT code, once with HSE06 and twice with dielectric-dependent PBE0, 6 runs (108 atoms): 223 to 431 s each on 16 vCPUs (AMD EPYC).", "melt and quench of the insulator on the channel with PET-MAD, 10 runs (293 atoms): 768 to 1,494 s each on 16 vCPUs (AMD EPYC, Intel Xeon).", "r²SCAN relaxation of the stack in our DFT code, 10 runs (383 atoms): 377 to 1,167 s each on 16 vCPUs (AMD EPYC, Intel Xeon)."]}